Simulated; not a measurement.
{"formula": "SrF2", "space_group": "Pnma", "property": "spin–orbit splittings at the band edges", "method": {"name": "r²SCAN with spin–orbit coupling", "program": "dft", "known_error": "In our tests on 11 semiconductors with no atom heavier than tellurium, r²SCAN's split-off energies were typically 5% under the measured ones (in Carrier and Wei, arXiv:cond-mat/0403409), while its gaps are usually too narrow, and its spin splittings have had only one test against measurement (Sakano et al., arXiv:1205.3005)."}, "notes": ["The bands, and so the gap, were made self-consistent with spin–orbit coupling, with no atom moved.", "The crystal has an inversion, which with time reversal keeps every level twofold, so no band's spins are split.", "The remaining notes are on the crystal's structure and ground state.", "A crystal with this formula and space group has been made, but this one began from another, predicted structure, and needn't have the same arrangement of atoms.", "The gap of a halide in r²SCAN is typically 25 to 35% too narrow, by our tests."], "caution": "Some of these results are doubtful; see the notes after them.", "structure": {"cell": {"a": 6.282, "b": 3.779, "c": 7.42}, "sites": [["Sr", "4c", 0.2482, 0.25, 0.1144], ["F", "4c", 0.357, 0.25, 0.4286], ["F", "4c", 0.474, 0.25, 0.832]], "relaxed_in": "r²SCAN", "starting_structure": "a calculated one from the Materials Project"}, "values": {"r²SCAN_gap_without_the_coupling_eV": 8.15, "r²SCAN_gap_with_the_coupling_eV": 8.13, "valence_top_at": "Γ", "conduction_bottom_at": "Γ", "valence_spin_splitting_meV": 0, "valence_spin_splitting_coefficient_α_eV_Å": 0, "conduction_spin_splitting_meV": 0, "conduction_spin_splitting_coefficient_α_eV_Å": 0}, "ground_state": {"method": "r²SCAN", "program": "dft", "energy_above_hull_meV_per_atom": 27, "magnetic_order": "none"}, "notes_on_the_results": {"notes": ["Without the coupling, the valence edge at Γ has three levels within 67 meV. With it, the second pair of levels there lies 46 meV lower than the first, and the third 121 meV lower. The closest fit to one threefold level has a split-off energy of 87 meV. That doesn't count as a value, since without the coupling another level lies only 241 meV beyond them, and may be among those pairs.", "Without the coupling, the conduction edge isn't a threefold level that lies clear of the other bands, so it gets no split-off energy.", "The remaining notes are on the crystal's structure and ground state.", "The crystal lies 27 meV per atom above another structure of this formula, a measured one (COD 9009043) in space group Fm-3m."]}, "run_times": {"this_property": ["r²SCAN+SOC single point with band energies (12 atoms, 48 k-points, with a search for the band edges over many further k-points): 9 s on 16 vCPUs (AMD EPYC)."]}}